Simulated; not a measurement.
{"formula": "RbBiTeSe", "space_group": "R3m", "property": "effective masses", "method": {"name": "r²SCAN+rVV10 without spin–orbit coupling or phonons, as the bare bands' conductivity masses, averaged over each edge's carriers at 300 K", "program": "The DFT code and BoltzTraP2 26.3.1"}, "notes": ["A carrier's mass is the harmonic mean over directions.", "The distance to the next band is the least at one k-point, among the states within 0.1 eV of the edge.", "Spin–orbit coupling on its heavy atoms can change the masses markedly.", "Coordinates of k are in the reciprocal axes of the conventional cell.", "The remaining notes are on the crystal's structure and ground state.", "Without spin–orbit coupling, the gap in r²SCAN+rVV10 of a compound of Pb, Bi or Po can be far wider than the real one, as it is in PbTe and Bi₂Te₃.", "With spin–orbit coupling a gap in r²SCAN+rVV10 is usually too narrow, so it needn't be nearer the real one than the gap without."], "caution": "Some of these results are doubtful; see the notes after them.", "structure": {"cell": {"a": 4.39, "c": 25.114}, "sites": [["Rb", "3a", 0, 0, 0], ["Bi", "3a", 0, 0, 0.157], ["Te", "3a", 0, 0, 0.5628], ["Se", "3a", 0, 0, 0.7597]], "relaxed_in": "r²SCAN+rVV10", "starting_structure": "a calculated one from the Alexandria database"}, "values": {"electron_mass_mₑ": 0.19, "electron_masses_by_direction_mₑ": {"in the ab plane": 0.14, "along c": 1.1}, "electron_density_of_states_mass_mₑ": 0.26, "effective_density_of_conduction_states_at_300_K_per_cm3": 3.3e+18, "conduction_bottom_at": "zone-boundary point k = (0, 0, 1.5)", "distance_to_the_next_conduction_band_eV": 1.04, "hole_mass_mₑ": 1.4, "hole_masses_by_direction_mₑ": {"in the ab plane": 1.0, "along c": 3.9}, "hole_density_of_states_mass_mₑ": 6.5, "effective_density_of_valence_states_at_300_K_per_cm3": 4.2e+20, "valence_top_at": "near k = (0.11, 0.11, 1.5)", "distance_to_the_next_valence_band_eV": 0.18}, "ground_state": {"method": "r²SCAN+rVV10", "program": "dft", "energy_above_hull_meV_per_atom": 23, "magnetic_order": "none"}, "notes_on_the_results": {"on_the_method": {"known_error": "Spin–orbit coupling takes much of this crystal's gap, so these masses can be far off, which our tests don't cover."}}, "run_times": {"this_property": ["r²SCAN+rVV10 single point with band energies, 3 runs (4 atoms, 81 k-points): from 11 s (bands at 50 k-points) to 34 s (bands at 258 k-points) on 4 vCPUs (Intel Xeon), summing to 73 s.", "r²SCAN+rVV10 single point with band energies, 3 runs (4 atoms, 81 k-points): from 5 s to 14 s (both of those: bands at 320 k-points) on 16 vCPUs, summing to 32 s.", "BoltzTraP2, band interpolation and Boltzmann transport (4 atoms, 4 bands, 814 irreducible k-points): 28 s on 4 vCPUs (Intel Xeon).", "Together these used 15 vCPU-minutes."]}}